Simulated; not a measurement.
{"formula": "NbSnBi", "space_group": "Fddd", "property": "optical response and colour of a metal", "method": {"name": "r²SCAN", "program": "dft", "known_error": "In our tests on 21 metals, its reflectance near 633 nm missed the measured one by 4 percentage points in the median, but by 19 to 28 in copper, TiN and AuAl₂, and in an earlier test by 38 in VN."}, "notes": ["The spectrum is that of independent particles, without local fields or spin–orbit coupling. The free electrons' damping isn't calculated, but taken as 0.1 eV. The transitions between bands are smeared by 0.1 eV, and their lifetimes, which would smooth peaks and dips, are left out.", "A reflectance is a flat surface's at normal incidence, and the colour is that of its mirror reflection in daylight. They and ε are means over polarisations. The film is free-standing and has that mean ε, and the sunlight is AM1.5G. The sphere is far smaller than the wavelength, and a value for a range is a mean over photon energy. The dip is the lowest clear local minimum from 390 to 750 nm, and its place is only rough.", "The lowest plasmon is taken as the first energy at which ε₁ rises through zero with an ε₂ under 2, or under 5 if that zero is sharp. The strongest peak of energy loss can lie far higher. Over 8 eV ε₁ often grazes zero, so the plasmon can be many eV wide, and another zero could have counted. Its energy hasn't been tested against measurement."], "structure": {"origin_choice": 2, "cell": {"a": 5.71, "b": 10.049, "c": 19.612}, "sites": [["Nb", "16g", 0.125, 0.125, 0.2519], ["Sn", "16f", 0.125, 0.2922, 0.125], ["Bi", "16g", 0.125, 0.125, 0.5482]], "relaxed_in": "r²SCAN", "starting_structure": "a calculated one from the Alexandria database"}, "values": {"unscreened_plasma_energy_of_free_electrons_eV": 2.66, "least_unscreened_plasma_energy_over_polarisations_eV": 2.48, "polarisation_of_plasmon_and_onset": "along a", "lowest_plasmon_eV": 16.8, "interband_onset_eV": null, "reflectance_percent": {"450 nm": 56, "550 nm": 54, "633 nm": 55, "650 nm": 55}, "permittivity_at_633_nm": {"ε1": 9.0, "ε2": 27}, "dip_in_reflectance": {"wavelength_nm": 520, "reflectance_percent": 53}, "interband_ε2": {"0.5 eV": 37, "0.75 eV": 40, "1 eV": 38, "1.25 eV": 31, "1.5 eV": 29, "2 eV": 27, "3 eV": 23, "5 eV": 12}, "colour_CIELAB": {"L*": 78, "a*": 1, "b*": -1, "C*": 2}, "sunlight_absorbed_by_an_opaque_piece_percent": 44, "daylight_through_a_10_nm_film_percent": 17, "width_of_hyperbolic_range_eV": 0.0, "absorption_of_a_small_sphere_in_water_um2_per_um3": {"400 to 700 nm": 9.3, "700 to 1350 nm": 3.6}, "mean_interband_ε2_from_800_to_2500_nm": 35}, "ground_state": {"method": "r²SCAN", "program": "dft", "energy_above_hull_meV_per_atom": 56, "magnetic_order": "none"}, "notes_on_the_results": {"notes": ["The free electrons' plasma energy is 2.66 eV (2.9 along a, 2.6 along b and 2.5 along c). The plasmon is given for light polarised along a, where the crystal conducts best. That polarisation's ε₁ first rises through zero at 0.50 eV, but with an ε₂ of 35 that is too damped to count as a plasmon. The lowest zero that is sharp, or has little loss, is the plasmon at 16.80 eV.", "For light polarised along a, the ε₂ of the transitions between bands is already over 1 at 0.3 eV, the lowest energy that is looked at, so no onset is given. A clear window, in which it stays under 1 just above the plasmon, is looked for only where the plasmon lies under 5 eV.", "At 633 nm, depending on the polarisation, it reflects 52% along a, 58% along b and 54% along c, a contrast of 6 points.", "The absorption of a small sphere of it in water has no strong, clear peak between 0.5 and 5 eV, but rises to 39 μm² per μm³ by 5 eV. The sphere's plasmon needs ε₁ near −3.5 and a small ε₂.", "From 3.11 eV to 4.11 eV, ε₁ is negative for one polarisation and positive for another, and that is the widest of several such stretches. But to count as hyperbolic it has to be larger in size than ε₂ in both, and no such range is 0.05 eV wide. Within that stretch it comes nearest at 3.32 eV, where ε is −2.0 + 22i along a, 1.7 + 26i along b and 2.6 + 19i along c."]}, "run_times": {"this_property": ["r²SCAN single point with independent-particle optics (12 atoms, 320 k-points, 160-point k-mesh for the optics, 184 bands, k·p interpolation between the k-points): 62 s on 16 vCPUs (AMD EPYC)."]}}